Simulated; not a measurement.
{"material": "amorphous SiO₂/largely crystalline HfO₂ with an oxide layer of 50% Gd and 50% Ti", "family": "dipole layers between amorphous silica and largely crystalline hafnia", "design": {"dopant": "Gd", "codopant": "Ti", "share": 50}, "added_cations_1e14_per_cm2": {"Gd": 3.63, "Ti": 3.63}, "method": "Learned potentials made this structure. NEP89 quenched the two films, and PET-MAD relaxed them, and then, with every mass set to 25 u, melted the middle of the stack at 5000 K, held it at 3200 K for 4.5 ps, cooled it to 1400 K in 9 ps and then to 100 K, and relaxed it. r²SCAN in VASP at 420 eV (PAW, Γ point, dipole correction) then relaxed it for up to 12 steps, towards 0.12 eV/Å. Atoms tagged 0 stayed where the potentials put them, and those tagged 2 moved as one body. A threshold shift is the vacuum step of a blank, which is the same stack with a layer of HfO₂, less this stack's. The learned potential is poor for open 4f shells, so it melted Y in place of Gd, and only the DFT relaxation tells the two apart. There Gd is trivalent, with its 4f electrons held in the core, so their levels are left out of the gap. Our DFT code has no PAW file of Eu, Gd or Yb with 4f in the core, so VASP calculated these cells. The undoped ones are our DFT code's.", "check_against_measurements": "This method missed its check: for six elements, differences between mean shifts were 0.32 V off, where 0.25 was allowed and predicting no change gives 0.44. That supports a large change's direction, and not its size. The other quantities are unchecked. Measured with Gd alone, in other stacks: about −0.35 V from a cap of unknown dose, though +0.11 V without the gate's silicon overlayer (Caraveo-Frescas et al., Applied Physics Letters, 2012). Measured with Ti alone, in other stacks: about +0.25 V for 1 nm of its oxide (Maeng et al., Applied Physics Letters 96, 082905, 2010).", "limits": "There is no silicon channel, gate metal or fixed charge, and the layer was put at the interface by hand. The potentials have no explicit long-range electrostatics. PET-MAD's energies favour large dipoles more than r²SCAN's do, so it probably exaggerates differences between layers. The slab's free faces can set its gap. The melt's height is fixed by an assumed volume for each oxide, which the added thickness mostly repeats.", "note": "This is one small glass. Its step scatters from glass to glass by 0.6 to 1.2 V, depending on the layer, so only the mean of many is a prediction. A state's shares are of its weight inside VASP's PAW spheres, and another division would give other shares.", "zero_of_the_shifts": "The blank only adds HfO₂ to HfO₂, which should shift nothing, yet its vacuum step lies 0.26 ± 0.05 V from that of the stack with no layer, for an unknown cause. So the zero of these shifts is unsure by about that much, and those from the blank were mostly more negative than the measured ones.", "threshold_shift_of_all_cells_V": {"mean": -0.309, "standard_error": 0.072, "cells": 126, "mean_from_the_stack_with_no_layer": -0.04}, "r2SCAN": {"vacuum_step_hafnia_less_silica_eV": -1.626, "slab_gap_eV": 2.654, "highest_filled_state_shares": {"Si": 0.0, "O": 0.87, "Hf": 0.1, "Gd": 0.02, "Ti": 0.0}, "lowest_empty_state_shares": {"Si": 0.01, "O": 0.1, "Hf": 0.0, "Gd": 0.0, "Ti": 0.89}, "threshold_shift_V": -0.24, "largest_force_left_eV_per_angstrom": 0.343, "dopants": {"Gd": {"effective_coordination_number": 5.3, "oxygen_bond_angstrom": 2.275, "share_of_its_oxygens_on_Si": 0.52, "share_of_its_oxygens_on_Hf": 0.62}, "Ti": {"effective_coordination_number": 4.64, "oxygen_bond_angstrom": 1.905, "share_of_its_oxygens_on_Si": 0.29, "share_of_its_oxygens_on_Hf": 0.59}}, "Si_O_Si_bridges": 40, "oxygens_on_one_Si": 16, "O_O_bonds": 0}, "structure_from_the_learned_potentials": {"cell_angstrom": [10.5, 10.5, 29.0], "elements": "Si O O O O Si O Si O O O O O O O O Si O O O O Si Si O Si Si Si Si O O O O O O O O O Si O O O Si Si O O O Si O Si Si Si Si O O Si O O O O O O O Si Si O O Si Si O Si O O O O O O O Hf O O O O O O Hf Hf Hf Hf Hf Hf Hf O O Hf Hf Hf Hf Hf Hf Hf Hf Hf Hf O O O O O Hf O O O Hf O O Hf O O O O O O O O O O O O O Hf O O Hf O O O O O Hf O O O O O O Gd Ti O Ti Ti O O O O Gd O O Gd Gd O O O Ti O O O", "tags": "0000011001100101111111111000100010000001101111100111010010010100111111102211121211121211122221211111122122122111212211122212221222112222111221121111111111111111111111", "positions_angstrom": [[9.438, 1.567, 7.294], [3.667, 6.087, 7.453], [10.252, 8.343, 5.673], [7.912, 2.169, 7.446], [0.241, 3.894, 8.575], [0.784, 7.144, 11.473], [6.705, 1.978, 13.943], [0.986, 3.529, 7.201], [6.335, 0.138, 7.208], [3.892, 6.989, 13.945], [5.97, 0.588, 11.676], [3.45, 8.221, 8.976], [4.907, 9.695, 5.316], [1.616, 2.017, 10.652], [9.073, 8.654, 8.172], [9.334, 5.727, 14.786], [10.312, 6.963, 14.332], [7.002, 2.848, 11.107], [0.996, 5.854, 10.46], [6.528, 7.352, 14.472], [4.811, 9.15, 13.208], [6.455, 6.752, 10.592], [7.976, 4.086, 11.375], [10.132, 0.386, 11.173], [10.308, 5.034, 9.63], [6.342, 1.71, 7.563], [2.511, 9.424, 8.386], [1.383, 8.343, 5.877], [8.349, 4.128, 12.935], [2.467, 2.821, 7.324], [5.47, 8.047, 7.256], [5.261, 2.635, 6.747], [7.172, 5.377, 10.919], [9.355, 0.16, 6.513], [1.267, 4.969, 6.527], [10.402, 2.577, 6.438], [9.43, 6.233, 8.913], [3.481, 10.419, 5.728], [10.253, 1.352, 8.688], [1.694, 10.225, 9.503], [5.403, 6.51, 9.399], [2.72, 5.62, 6.207], [6.443, 3.05, 15.108], [9.393, 4.135, 10.619], [5.88, 1.721, 9.119], [5.674, 7.169, 11.925], [0.27, 2.058, 15.478], [7.583, 8.795, 5.928], [6.082, 9.27, 6.393], [5.753, 1.889, 10.709], [5.32, 7.571, 13.43], [9.074, 7.713, 9.471], [2.229, 6.995, 5.443], [1.942, 8.168, 12.051], [9.071, 9.065, 6.584], [2.196, 9.582, 5.158], [2.788, 0.344, 12.353], [1.453, 8.596, 7.483], [3.56, 4.339, 5.54], [7.596, 7.82, 10.149], [3.37, 10.364, 7.368], [10.143, 8.041, 10.683], [4.518, 7.212, 8.265], [3.714, 2.834, 6.227], [2.653, 2.894, 13.047], [0.216, 6.471, 12.837], [2.8, 1.956, 11.779], [9.087, 4.19, 14.342], [5.522, 4.328, 14.739], [0.619, 0.877, 10.005], [4.226, 2.324, 11.044], [3.457, 1.497, 5.297], [0.256, 9.862, 21.816], [3.76, 2.088, 22.024], [0.924, 0.3, 17.829], [7.23, 1.087, 18.216], [5.469, 8.726, 20.184], [7.259, 0.616, 23.404], [5.583, 3.476, 20.134], [7.255, 9.862, 21.817], [8.491, 7.378, 16.53], [5.181, 5.998, 19.72], [3.7, 3.374, 18.233], [5.507, 7.023, 23.835], [7.223, 4.851, 19.709], [3.758, 0.614, 23.403], [8.907, 2.263, 18.393], [7.279, 10.178, 19.685], [3.078, 6.786, 15.745], [2.007, 8.453, 22.3], [9.008, 3.206, 22.32], [9.006, 4.58, 23.789], [2.009, 1.766, 23.84], [7.587, 8.988, 15.692], [5.508, 8.453, 22.3], [0.389, 9.84, 19.593], [2.004, 2.076, 18.338], [5.527, 2.229, 18.411], [5.441, 7.573, 18.487], [3.607, 4.728, 19.734], [3.678, 9.999, 19.658], [7.257, 5.872, 23.414], [3.757, 5.873, 23.414], [4.856, 6.611, 16.747], [9.007, 7.022, 23.835], [5.506, 9.827, 23.767], [5.693, 9.649, 16.021], [2.005, 4.58, 23.789], [5.508, 3.205, 22.321], [3.866, 8.818, 17.941], [0.285, 0.678, 14.587], [9.224, 0.68, 19.655], [0.257, 5.872, 23.413], [7.255, 3.606, 18.159], [3.755, 4.613, 21.835], [0.258, 0.616, 23.403], [8.917, 10.138, 16.278], [9.581, 2.103, 16.548], [10.448, 8.36, 18.152], [0.256, 4.614, 21.833], [5.507, 4.581, 23.788], [7.258, 4.614, 21.834], [2.034, 8.744, 20.195], [0.258, 2.091, 22.024], [9.01, 9.825, 23.768], [2.006, 7.022, 23.833], [2.114, 0.784, 19.89], [3.758, 7.336, 22.018], [0.256, 7.336, 22.016], [9.008, 8.452, 22.3], [9.262, 5.989, 19.39], [8.907, 3.53, 20.165], [2.009, 3.205, 22.32], [9.008, 1.765, 23.842], [7.257, 7.336, 22.017], [7.259, 2.09, 22.026], [2.005, 5.78, 19.228], [5.383, 0.714, 19.811], [0.374, 4.755, 19.746], [5.51, 1.765, 23.842], [2.008, 9.827, 23.768], [2.027, 3.402, 20.248], [8.882, 8.673, 20.116], [3.753, 9.861, 21.815], [4.307, 0.883, 14.646], [3.468, 3.188, 14.981], [8.801, 7.562, 18.451], [7.381, 9.929, 13.789], [2.94, 9.289, 13.191], [4.085, 10.307, 16.167], [7.898, 3.803, 15.43], [3.811, 0.887, 17.708], [2.721, 9.272, 15.156], [2.652, 4.998, 15.704], [0.399, 9.403, 16.199], [1.018, 7.232, 15.389], [7.115, 6.291, 18.245], [9.439, 10.357, 13.077], [6.852, 5.8, 16.052], [1.752, 2.253, 16.153], [0.321, 3.271, 18.41], [10.387, 3.271, 14.419], [5.866, 0.402, 13.484], [9.621, 8.442, 14.205], [7.151, 8.801, 18.169], [5.646, 2.42, 16.353]]}, "structure_after_r2SCAN": {"cell_angstrom": [10.5, 10.5, 29.0], "elements": "Si O O O O Si O Si O O O O O O O O Si O O O O Si Si O Si Si Si Si O O O O O O O O O Si O O O Si Si O O O Si O Si Si Si Si O O Si O O O O O O O Si Si O O Si Si O Si O O O O O O O Hf O O O O O O Hf Hf Hf Hf Hf Hf Hf O O Hf Hf Hf Hf Hf Hf Hf Hf Hf Hf O O O O O Hf O O O Hf O O Hf O O O O O O O O O O O O O Hf O O Hf O O O O O Hf O O O O O O Gd Ti O Ti Ti O O O O Gd O O Gd Gd O O O Ti O O O", "tags": "0000011001100101111111111000100010000001101111100111010010010100111111102211121211121211122221211111122122122111212211122212221222112222111221121111111111111111111111", "positions_angstrom": [[9.438, 1.567, 7.294], [3.667, 6.087, 7.453], [10.252, 8.343, 5.673], [7.912, 2.169, 7.446], [0.241, 3.894, 8.575], [0.714, 7.126, 11.503], [6.219, 1.842, 13.688], [0.986, 3.529, 7.201], [6.335, 0.138, 7.208], [3.778, 6.598, 13.768], [5.841, 0.399, 11.458], [3.45, 8.221, 8.976], [4.907, 9.695, 5.316], [1.649, 2.094, 10.464], [9.073, 8.654, 8.172], [9.171, 5.468, 14.733], [10.134, 6.706, 14.22], [7.124, 2.618, 11.014], [1.012, 5.922, 10.406], [6.296, 7.253, 14.415], [4.561, 8.895, 13.025], [6.45, 6.6, 10.508], [7.959, 3.971, 11.226], [10.182, 0.416, 11.181], [10.334, 5.046, 9.625], [6.342, 1.71, 7.563], [2.511, 9.424, 8.386], [1.383, 8.343, 5.877], [8.092, 4.134, 12.812], [2.467, 2.821, 7.324], [5.47, 8.047, 7.256], [5.261, 2.635, 6.747], [7.109, 5.164, 10.616], [9.355, 0.16, 6.513], [1.267, 4.969, 6.527], [10.402, 2.577, 6.438], [9.43, 6.233, 8.913], [3.481, 10.419, 5.728], [10.253, 1.352, 8.688], [1.676, 10.209, 9.491], [5.365, 6.444, 9.354], [2.72, 5.62, 6.207], [6.154, 2.87, 14.912], [9.447, 4.136, 10.643], [5.795, 1.723, 9.069], [5.711, 6.923, 11.882], [0.043, 1.802, 15.242], [7.583, 8.795, 5.928], [6.082, 9.27, 6.393], [5.749, 1.822, 10.655], [5.122, 7.339, 13.295], [9.04, 7.697, 9.465], [2.229, 6.995, 5.443], [1.735, 8.236, 12.191], [9.071, 9.065, 6.584], [2.196, 9.582, 5.158], [2.836, 0.386, 11.998], [1.453, 8.596, 7.483], [3.56, 4.339, 5.54], [7.551, 7.731, 10.125], [3.37, 10.364, 7.368], [10.026, 8.026, 10.758], [4.518, 7.212, 8.265], [3.714, 2.834, 6.227], [2.523, 2.891, 12.905], [0.168, 6.236, 12.764], [2.802, 2.026, 11.613], [8.857, 3.968, 14.192], [5.306, 4.223, 14.674], [0.635, 0.89, 9.981], [4.299, 2.432, 11.056], [3.457, 1.497, 5.297], [-0.095, 9.762, 21.534], [3.409, 1.988, 21.743], [0.67, 0.16, 17.599], [6.899, 1.014, 17.98], [5.15, 8.635, 19.923], [6.908, 0.516, 23.123], [5.254, 3.369, 19.86], [6.904, 9.762, 21.536], [8.278, 7.279, 16.371], [4.817, 5.887, 19.461], [3.376, 3.261, 17.969], [5.156, 6.923, 23.554], [6.883, 4.717, 19.458], [3.407, 0.514, 23.122], [8.579, 2.159, 18.099], [6.944, 10.078, 19.417], [2.858, 6.615, 15.485], [1.656, 8.353, 22.019], [8.657, 3.106, 22.039], [8.655, 4.48, 23.508], [1.658, 1.666, 23.558], [7.26, 8.846, 15.564], [5.156, 8.353, 22.019], [0.092, 9.776, 19.357], [1.672, 1.973, 18.103], [5.178, 2.101, 18.166], [5.132, 7.461, 18.266], [3.267, 4.618, 19.463], [3.341, 9.924, 19.423], [6.906, 5.772, 23.133], [3.406, 5.773, 23.133], [4.588, 6.489, 16.568], [8.656, 6.922, 23.554], [5.155, 9.727, 23.486], [5.421, 9.618, 15.842], [1.654, 4.48, 23.508], [5.157, 3.104, 22.04], [3.59, 8.746, 17.714], [0.232, 0.418, 14.37], [8.902, 0.571, 19.336], [-0.094, 5.772, 23.132], [6.905, 3.568, 17.831], [3.404, 4.512, 21.554], [-0.093, 0.516, 23.122], [8.678, 10.015, 15.795], [9.352, 1.855, 16.321], [10.151, 8.272, 18.014], [-0.095, 4.514, 21.552], [5.156, 4.481, 23.507], [6.907, 4.514, 21.553], [1.723, 8.66, 19.931], [-0.094, 1.991, 21.743], [8.659, 9.725, 23.487], [1.655, 6.922, 23.552], [1.773, 0.699, 19.678], [3.406, 7.236, 21.737], [-0.095, 7.236, 21.735], [8.656, 8.351, 22.019], [8.963, 5.853, 19.169], [8.533, 3.395, 19.883], [1.658, 3.105, 22.039], [8.657, 1.665, 23.561], [6.906, 7.235, 21.736], [6.908, 1.99, 21.744], [1.668, 5.675, 19.01], [5.068, 0.616, 19.577], [0.055, 4.642, 19.483], [5.159, 1.665, 23.561], [1.657, 9.727, 23.487], [1.693, 3.301, 19.974], [8.487, 8.578, 19.886], [3.402, 9.761, 21.534], [3.792, 0.472, 14.358], [3.23, 3.06, 14.894], [8.505, 7.452, 18.282], [7.081, 9.745, 13.613], [2.776, 9.526, 13.172], [3.758, 10.083, 16.086], [7.657, 3.506, 15.235], [3.477, 0.789, 17.555], [2.509, 8.949, 15.101], [2.358, 4.844, 15.593], [0.138, 9.148, 16.003], [0.778, 7.002, 15.328], [6.819, 6.245, 18.117], [9.222, 10.1, 12.916], [6.672, 5.605, 15.934], [1.467, 2.113, 15.976], [-0.026, 3.165, 18.156], [10.097, 2.959, 14.141], [5.575, 0.163, 13.247], [9.433, 8.156, 13.986], [6.836, 8.733, 17.868], [5.303, 2.165, 16.098]]}, "run_times": ["melt and quench of 2 cells with the learned potential PET-MAD, 64 runs (166 atoms): 3,699 to 5,642 s each on 4 vCPUs (AMD EPYC).", "r²SCAN relaxation in VASP, 128 runs (166 atoms): 1,316 to 18,866 s each on 16 vCPUs (AMD EPYC, Intel Xeon).", "HSE06 single point in VASP, 4 runs (166 atoms): 1,279 to 2,992 s each on 16 vCPUs (AMD EPYC, Intel Xeon)."]}